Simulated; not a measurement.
{"formula": "SrNi4As3", "space_group": "P4/mmm", "property": "optical response and colour of a metal", "method": {"name": "r²SCAN", "program": "dft", "known_error": "In our tests on 21 metals, its reflectance near 633 nm missed the measured one by 4 percentage points in the median, but by 19 to 28 in copper, TiN and AuAl₂, and in an earlier test by 38 in VN."}, "notes": ["The spectrum is that of independent particles, without local fields or spin–orbit coupling. The free electrons' damping isn't calculated, but taken as 0.1 eV. The transitions between bands are smeared by 0.1 eV, and their lifetimes, which would smooth peaks and dips, are left out.", "A reflectance is a flat surface's at normal incidence, and the colour is that of its mirror reflection in daylight. They and ε are means over polarisations. The film is free-standing and has that mean ε, and the sunlight is AM1.5G. The sphere is far smaller than the wavelength, and a value for a range is a mean over photon energy.", "The lowest plasmon is taken as the first energy at which ε₁ rises through zero with an ε₂ under 2, or under 5 if that zero is sharp. The strongest peak of energy loss can lie far higher. Over 8 eV ε₁ often grazes zero, so the plasmon can be many eV wide, and another zero could have counted. Its energy hasn't been tested against measurement."], "values": {"unscreened_plasma_energy_of_free_electrons_eV": 4.25, "least_unscreened_plasma_energy_over_polarisations_eV": 1.9, "polarisation_of_plasmon_and_onset": "across c", "lowest_plasmon_eV": 15.91, "interband_onset_eV": null, "reflectance_percent": {"450 nm": 36, "550 nm": 49, "633 nm": 60, "650 nm": 62}, "permittivity_at_633_nm": {"ε1": -6.9, "ε2": 9.8}, "interband_ε2": {"0.5 eV": 81, "0.75 eV": 37, "1 eV": 25, "1.25 eV": 22, "1.5 eV": 19, "2 eV": 9.2, "3 eV": 6.5, "5 eV": 7.2}, "plasmonic_quality_−ε1/ε2_at_633_nm": 0.7, "colour_CIELAB": {"L*": 76, "a*": 6, "b*": 15, "C*": 16}, "sunlight_absorbed_by_an_opaque_piece_percent": 40, "daylight_through_a_10_nm_film_percent": 46, "width_of_hyperbolic_range_eV": 0.0, "absorption_of_a_small_sphere_in_water_um2_per_um3": {"400 to 700 nm": 29, "700 to 1350 nm": 6.3}, "mean_interband_ε2_from_800_to_2500_nm": 32}, "structure": {"cell": {"a": 3.886, "c": 8.797}, "sites": [["Sr", "1a", 0, 0, 0], ["Ni", "4i", 0, 0.5, 0.3471], ["As", "1b", 0, 0, 0.5], ["As", "2h", 0.5, 0.5, 0.2018]], "relaxed_in": "r²SCAN", "starting_structure": "a calculated one from the Alexandria database"}, "ground_state": {"method": "r²SCAN", "program": "dft", "energy_above_hull_meV_per_atom": 52, "magnetic_order": "none"}, "notes_on_the_results": {"notes": ["The free electrons' plasma energy is 4.25 eV (5.0 across c and 1.9 along c). The plasmon is given for light polarised across c, where the crystal conducts best. That polarisation's ε₁ first rises through zero at 3.42 eV, but with an ε₂ of 5.5 that is too damped to count as a plasmon. The lowest zero that is sharp, or has little loss, is the plasmon at 15.91 eV.", "Up to 8 eV, the mean ε₂ of the transitions between bands has a local peak of 7.9 at 4.5 eV. For light polarised across c, the ε₂ of the transitions between bands is already over 1 at 0.3 eV, the lowest energy that is looked at, so no onset is given. A clear window, in which it stays under 1 just above the plasmon, is looked for only where the plasmon lies under 5 eV.", "At 633 nm, depending on the polarisation, it reflects 59% across c and 63% along c, a contrast of 3 points by the unrounded values.", "Between 0.5 and 5 eV, a small sphere of it in water absorbs with its most prominent peak at 3.36 eV, where its cross-section for each volume is 39 μm² per μm³ and ε is −0.30 + 5.8i for the polarisation that absorbs most. By 5 eV that cross-section has risen further, to 59. The sphere's plasmon needs ε₁ near −3.5 and a small ε₂.", "From 5.68 eV to 6.54 eV, ε₁ is negative for one polarisation and positive for another, and that is the widest of several such stretches. But to count as hyperbolic it has to be larger in size than ε₂ in both, and no such range is 0.05 eV wide. Within that stretch it comes nearest at 5.83 eV, where ε is 0.72 + 4.1i across c and −1.0 + 5.7i along c."]}, "run_times": {"this_property": ["r²SCAN single point with independent-particle optics (8 atoms, 432 k-points, 132 bands, k·p interpolation between the k-points): 99 s on 4 vCPUs (AMD EPYC)."]}}